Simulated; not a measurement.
{"formula": "Ag3CmF7", "space_group": "Cm", "property": "relaxed structure and formation energy", "method": {"name": "r²SCAN", "program": "dft", "known_error": "On compounds of Pa to Cm in our tests, with or without rVV10, it missed over 50 measured formation enthalpies by 0.07 to 0.08 eV per atom and 147 volumes by 2.2% on average."}, "notes": ["DFT took every step of the relaxation. No distortion of lower symmetry was looked for, except any that an order of spins or orbitals brings, so the crystal may be unstable against one.", "The values with spin–orbit coupling rest on a further run, with no atom moved and the spins started along c. All the others leave it out. With Pa to Cm we haven't tested the coupling's effect on the formation energy against measurement, and it can differ much between functionals and between programs.", "The hull is built from a list of measured and predicted phases of these elements, in the same method. Most of those were relaxed by a learned potential and then loosely by DFT, which in a few left the potential's cell as it was.", "In our tests the cohesive energies of 22 transition metals missed by 0.4 eV per atom on average, and a compound carries its elements' errors in proportion.", "In our tests the cohesive energies of Th to Cm missed by up to 1 eV per atom.", "The density takes Cm's mass number as 247.", "The states at the Fermi level are averaged over about 0.1 eV.", "A label such as Ag1 counts that element's sites, in the structure's order.", "The formation energy is relative to fcc Ag, antiferromagnetic distorted double hcp Cm and F₂ molecules.", "Our list of phases has no other structure of this formula, so none was compared.", "Nearly all the compounds of Cm from which the hull is built are copies of like elements' compounds, so a missing competing phase is likelier than usual.", "Curium has no stable isotope, so this crystal is radioactive.", "Without a U, r²SCAN can turn an insulating oxide or halide with moments into a metal.", "r²SCAN can choose the wrong magnetic order in a metal."], "values": {"formation_energy_eV_per_atom": -2.262, "energy_above_hull_meV_per_atom": 80, "cohesive_energy_eV_per_atom": 3.95, "band_gap_eV": 0.0, "states_at_fermi_level_per_eV_per_atom": 0.52, "unenhanced_sommerfeld_coefficient_mJ_per_K2_per_mol_of_atoms": 1.23, "density_g_per_cm3": 6.71, "volume_Å3_per_atom": 15.82, "magnetic_order": "ferrimagnetic", "kind_of_order_is_decided_in_this_method": true, "net_moment_μB_per_formula_unit": 6.0, "formation_energy_with_spin_orbit_eV_per_atom": -2.259, "band_gap_with_spin_orbit_eV": 0.0, "states_at_fermi_level_with_spin_orbit_per_eV_per_atom": 0.55, "dimensions_of_bonding": 3, "is_polar": true, "nearest_neighbours_Å": {"Ag–F": 2.23, "Cm–F": 2.25}, "neighbours": {"Ag1": "7 F at 2.33 to 2.59 Å", "Ag2": "7 F at 2.23 to 2.85 Å", "Cm": "7 F at 2.25 to 2.34 Å", "F1 and F4": "1 Cm at 2.25 to 2.30 Å and 3 Ag (1 at 2.23 to 2.33 and 2 at 2.55 to 2.85 Å)", "F2 and F5": "3 Ag at 2.24 to 2.59 Å and 1 Cm at 2.32 to 2.34 Å", "F3": "3 Ag (2 at 2.33 and 1 at 2.43 Å) and 1 Cm at 2.34 Å"}, "shortest_distances_of_other_pairs_Å": {"Ag–Ag": 3.71, "Ag–Cm": 3.71}, "lowest_mixture_of_other_formulas": [{"formula": "Ag3F4", "space_group": "I-42d", "share_of_atoms": 0.636, "formation_energy_eV_per_atom": -1.241, "structure_is_by_analogy": true}, {"formula": "CmF3", "space_group": "Pnma", "share_of_atoms": 0.364, "formation_energy_eV_per_atom": -4.27, "structure_is_by_analogy": true}], "energy_above_that_mixture_meV_per_atom": 80}, "structure": {"cell": {"a": 8.141, "b": 7.815, "c": 6.708, "beta": 125.36}, "sites": [["Ag", "2a", 0, 0, 0], ["Ag", "4b", 0.0126, 0.2373, 0.5053], ["Cm", "2a", 0.5208, 0, 0.9724], ["F", "2a", 0.1994, 0, 0.8536], ["F", "2a", 0.6113, 0, 0.6989], ["F", "2a", 0.8719, 0, 0.2497], ["F", "4b", 0.0847, 0.2801, 0.2355], ["F", "4b", 0.3959, 0.2458, 0.736]], "relaxed_in": "r²SCAN", "before_relaxation": {"source": "a guess, made by putting other elements into another crystal's structure, with its cell estimated from like compounds, by learned potentials and a fit to DFT's volumes", "space_group": "Cm", "cell": {"a": 7.995, "b": 7.798, "c": 6.731, "beta": 125.98}, "sites": [["Ag", "2a", 0, 0, 0], ["Ag", "4b", 0.0114, 0.2313, 0.5129], ["Cm", "2a", 0.5225, 0, 0.9822], ["F", "2a", 0.2071, 0, 0.8758], ["F", "2a", 0.6175, 0, 0.7323], ["F", "2a", 0.8697, 0, 0.2301], ["F", "4b", 0.0981, 0.2986, 0.2446], ["F", "4b", 0.3905, 0.233, 0.7544]]}}, "notes_on_the_results": {"notes": ["Through its 7 F, each Ag shares edges with 6 Ag and 3 Cm, and corners with 2 Ag and 1 Cm. Through its 7 F, Cm shares edges with 9 Ag, and corners with 3 Ag.", "The relaxed crystal is itself among the listed phases, one built by analogy with a form of CeAg₃F₇.", "Its Fermi level lies about 0.2 eV below a gap of about 2.1 eV, with 1 hole between them for every 11 atoms."]}, "run_times": {"relaxation_and_ground_state": ["r²SCAN single point, 5 runs (11 atoms, spin-polarised): from 31 s (60 k-points) to 36 s (144 k-points, light settings) on 4 vCPUs (AMD EPYC), summing to 2.7 min.", "r²SCAN single point, 12 runs (spin-polarised): from 16 s (11 atoms, 192 k-points, light settings) to 2.2 min (22 atoms, 288 k-points) on 16 vCPUs, summing to 10 min.", "r²SCAN relaxation (11 atoms, 245 k-points, spin-polarised, 12 steps): 3.0 min on 16 vCPUs (AMD EPYC).", "r²SCAN single point with band energies, 2 runs (11 atoms, 576 k-points, spin-polarised): 54 s (bands at 22 k-points) and 74 s (bands at 320 k-points) on 16 vCPUs (AMD EPYC).", "r²SCAN single point with density of states (11 atoms, 5×5×5 k-mesh, 10×10×10 k-mesh for the density of states, spin-polarised): 1.9 min on 16 vCPUs (Intel Xeon).", "r²SCAN+SOC single point with density of states (11 atoms, 5×5×5 k-mesh, 10×10×10 k-mesh for the density of states): 5.2 min on 16 vCPUs (AMD EPYC).", "Together these used 6.1 vCPU-hours."]}}